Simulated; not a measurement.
{"formula": "LiAlSi2O6", "space_group": "C2/c", "property": "relaxed structure and ground state", "method": {"name": "r²SCAN", "program": "VASP 6.6.1", "in_general": "The crystal is relaxed with density functional theory in VASP, a plane-wave PAW code, using r²SCAN, a meta-GGA functional, with spin. DFT starts from a learned potential's guess (PET-MAD or PET-OMat) where that lies near the starting structure, and from the starting structure too where the guess goes far. A few collinear magnetic orders are tried wherever a moment survives, and the relaxation keeps the starting symmetry unless such an order lowers it. All this is at 0 K, for perfectly ordered crystals, without zero-point energy, spin–orbit coupling, a Hubbard U or long-range dispersion forces. VASP gives the energies, forces and stresses, and our own optimiser moves the atoms and the cell, with the stress corrected for the finite cutoff."}, "values": {"volume_Å3_per_atom": 9.73, "density_g_per_cm3": 3.18, "formation_energy_eV_per_atom": -3.032, "cohesive_energy_eV_per_atom": 6.17, "band_gap_eV": 6.48, "least_direct_gap_eV": 6.58, "magnetic_order": "none"}, "structure": {"cell": {"a": 9.487, "b": 8.386, "c": 5.219, "beta": 110.35}, "sites": [["Li", "4e", 0, 0.2277, 0.25], ["Al", "4e", 0, 0.5927, 0.25], ["Si", "8f", 0.2062, 0.0938, 0.7423], ["O", "8f", 0.1093, 0.4172, 0.1413], ["O", "8f", 0.135, 0.2676, 0.6996], ["O", "8f", 0.1438, 0.0152, 0.4378]], "relaxed_in": "r²SCAN", "starting_structure": "a measured one from the Crystallography Open Database", "before_relaxation": {"space_group": "C2/c", "cell": {"a": 9.462, "b": 8.392, "c": 5.221, "beta": 110.18}, "sites": [["Li", "4e", 0, 0.2253, 0.25], ["Al", "4e", 0, 0.5933, 0.25], ["Si", "8f", 0.2059, 0.0935, 0.7441], ["O", "8f", 0.1097, 0.4177, 0.1406], ["O", "8f", 0.1353, 0.2671, 0.6995], ["O", "8f", 0.1434, 0.0133, 0.4417]]}}, "measured": ["Measured at 293 K: a = 9.462 Å, b = 8.392 Å, c = 5.221 Å and β = 110.18° (Acta Crystallographica B, 1999; COD 2003129). The relaxed volume is the same. In the measured cell, the relaxed fractional coordinates put every atom within 0.03 Å of its measured place."], "notes_on_the_results": {"notes": ["Relaxed LiAlSi₂O₆: space group C2/c, 20 atoms in the primitive cell, 9.73 Å³ per atom, 3.18 g/cm³", "Neighbours: Li has 6 O (2 at 2.08, 2 at 2.25 and 2 at 2.27 Å). Al has 6 O (2 at 1.82, 2 at 1.94 and 2 at 1.99 Å) [AlO₆ octahedron, angles 79 to 100°]. Si has 4 O (1 at 1.59, 2 at 1.63 and 1 at 1.64 Å) [SiO₄ tetrahedron, angles 104 to 117°]. O1 has 1 Si at 1.64 Å, 2 Al at 1.94 and 1.99 Å and 1 Li at 2.08 Å. O2 has 1 Si at 1.59 Å, 1 Al at 1.82 Å (Si–O–Al 149°) and 1 Li at 2.27 Å. O3 has 2 Si at 1.63 Å (139° apart) and 1 Li at 2.25 Å. The shortest Li–Si distance is 2.86 Å, Li–Al 3.01 Å, Al–Al 3.04 Å, Si–Si 3.05 Å and Al–Si 3.11 Å.", "Formation energy: −3.032 eV per atom, from bcc Li (space group Im-3m), fcc Al (space group Fm-3m), Si (space group Fd-3m) and O₂ molecules.", "Magnetism: no moments survive from a start with parallel spins.", "Band gap (r²SCAN): 6.48 eV, indirect, from the zone-boundary point k = (1, 0, 0) to Γ. The least direct gap is 6.58 eV, at Γ. Here k is in the reciprocal axes of the conventional cell."]}, "run_times": {"this_calculation": ["VASP, r²SCAN single point (20 atoms, 30 k-points, spin-polarised, light settings): 3.9 min on 4 vCPUs (Intel Xeon).", "VASP, r²SCAN single point (20 atoms, 120 k-points): 1.8 min on 16 vCPUs (Intel Xeon).", "The learned potential PET-OMat, finite-difference Hessian to precondition DFT's relaxation (20 atoms): 9 s on 4 vCPUs (AMD EPYC).", "VASP, r²SCAN relaxation (20 atoms, 30 k-points, 2 steps): 96 s on 16 vCPUs (Intel Xeon).", "VASP, r²SCAN single point with band energies (20 atoms, 48 k-points, bands at 115 k-points): 3.4 min on 16 vCPUs (Intel Xeon).", "Together these used 2.1 vCPU-hours."]}}